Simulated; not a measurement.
{"formula": "Ba3SrBe2O6", "space_group": "P-3m1", "property": "relaxed structure and formation energy", "method": {"name": "r²SCAN", "program": "dft", "known_error": "On oxides and halides in our tests, it missed measured formation enthalpies by 0.07 eV per atom and volumes by 1% on average. Its competing phases and elements may have used any of our builds. Put on one zero, their energies agreed within 0.13 meV per atom in nine of ten, but about one magnetic run in fifty ended in another state."}, "notes": ["A learned potential took the relaxation's first steps, and DFT finished it. No distortion of lower symmetry was looked for, except any that an order of spins or orbitals brings, so the crystal may be unstable against one.", "The hull is built from a list of measured and predicted phases of these elements, in the same method. Most of those were relaxed by a learned potential and then loosely by DFT, which in a few left the potential's cell as it was.", "A label such as Ba1 counts that element's sites, in the structure's order.", "The formation energy is relative to bcc Ba, fcc Sr (ferromagnetic in r²SCAN, unlike the real metal; the moments lower that metal by about 8 meV per Sr atom), hcp Be and O₂ molecules.", "Our list of phases has no other structure of this formula, so none was compared.", "The gap in r²SCAN is typically 20 to 30% too narrow, by our tests."], "values": {"formation_energy_eV_per_atom": -2.815, "energy_above_hull_meV_per_atom": 92, "cohesive_energy_eV_per_atom": 5.53, "band_gap_eV": 2.79, "gap_is_direct": true, "least_direct_gap_eV": 2.79, "density_g_per_cm3": 4.9, "volume_Å3_per_atom": 17.34, "magnetic_order": "none", "dimensions_of_bonding": 3, "is_polar": false, "nearest_neighbours_Å": {"Be–O": 1.53, "Sr–O": 2.43, "Ba–O": 2.67}, "neighbours": {"Ba1": "6 O at 2.67 Å", "Ba2": "9 O (6 at 2.96 and 3 at 3.23 Å) and 1 Be at 2.98 Å", "Sr": "6 O at 2.43 Å [SrO₆ octahedron, angles 83 to 97°]", "Be": "3 O at 1.53 Å [BeO₃ trigonal plane]", "O": "1 Be at 1.53 Å, 1 Sr at 2.43 Å and 4 Ba (1 at 2.67, 2 at 2.96 and 1 at 3.23 Å)"}, "shortest_distances_of_other_pairs_Å": {"Ba–Sr": 3.47, "Sr–Be": 3.79}, "lowest_mixture_of_other_formulas": [{"formula": "BaBeO2", "space_group": "Cmce", "share_of_atoms": 0.5, "formation_energy_eV_per_atom": -2.917, "structure_is_from": "our own calculations"}, {"formula": "Ba3BeO4", "space_group": "R-3c", "share_of_atoms": 0.333, "formation_energy_eV_per_atom": -2.856, "structure_is_from": "our own calculations"}, {"formula": "SrO", "space_group": "Fm-3m", "share_of_atoms": 0.167, "formation_energy_eV_per_atom": -2.976, "structure_is_from": "the Materials Project"}], "energy_above_that_mixture_meV_per_atom": 92}, "structure": {"cell": {"a": 5.886, "c": 6.936}, "sites": [["Ba", "1a", 0, 0, 0], ["Ba", "2d", "1/3", "2/3", 0.3145], ["Sr", "1b", 0, 0, 0.5], ["Be", "2d", "1/3", "2/3", 0.7434], ["O", "6i", 0.1833, 0.8167, 0.7248]], "relaxed_in": "r²SCAN", "before_relaxation": {"source": "a calculated one from the Alexandria database", "space_group": "P-3m1", "cell": {"a": 5.951, "c": 7.017}, "sites": [["Ba", "1a", 0, 0, 0], ["Ba", "2d", "1/3", "2/3", 0.3172], ["Sr", "1b", 0, 0, 0.5], ["Be", "2d", "1/3", "2/3", 0.7424], ["O", "6i", 0.1837, 0.8163, 0.724]]}}, "notes_on_the_results": {"notes": ["Through its 6 O, Ba1 shares faces with 2 Sr, edges with 6 Ba, and corners with 6 Ba (Ba–O–Ba 164°) and 6 Be. Through its 9 O, Ba2 shares faces with 3 Ba, 3 Sr and 1 Be, edges with 3 Ba and 3 Be, and corners with 9 Ba. Through its 6 O, Sr shares faces with 8 Ba, and corners with 6 Be. Through its 3 O, Be shares a face with 1 Ba, edges with 3 Ba, and corners with 3 Ba and 3 Sr.", "No moments survive from a start with parallel spins.", "The band gap is direct, at Γ."]}, "run_times": {"relaxation_and_ground_state": ["The learned potential PET-MAD, first guess at the structure, which DFT may not use (12 atoms): 14 s on 4 vCPUs (AMD EPYC).", "r²SCAN single point, 2 runs (12 atoms): 13 s (243 k-points) and 15 s (4×4×4 k-mesh, spin-polarised) on 4 vCPUs (Intel Xeon).", "r²SCAN relaxation (12 atoms, 4×4×4 k-mesh, 6 steps): 15 s on 4 vCPUs (Intel Xeon).", "r²SCAN single point with band energies, 2 runs (12 atoms, 4×4×4 k-mesh): 10 s (bands at 7 k-points) and 16 s (bands at 38 k-points) on 4 vCPUs (Intel Xeon).", "Together these used 5.5 vCPU-minutes."]}}